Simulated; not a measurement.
{"formula": "C7H3Cl2N", "space_group": "C2/m", "property": "relaxed structure and formation energy", "method": {"name": "r²SCAN+rVV10", "program": "dft", "known_error": "On molecular and organic crystals with hydrogen in our tests, none with a Hubbard U, it put 14 formation energies 0.1 eV per atom below their measured enthalpies, and made volumes 5% too small, on average. Its competing phases and elements may have used any of our builds. Put on one zero, their energies agreed within 0.13 meV per atom in nine of ten, but about one magnetic run in fifty ended in another state."}, "notes": ["A learned potential took the relaxation's first steps, and DFT finished it. No distortion of lower symmetry was looked for, except any that an order of spins or orbitals brings, so the crystal may be unstable against one.", "The hull is built from a list of measured and predicted phases of these elements, in the same method. Most of those were relaxed by a learned potential and then loosely by DFT, which in a few left the potential's cell as it was.", "The formation energy leaves out zero-point energy, which matters with so much hydrogen.", "The cohesive energy is relative to free atoms, and not to free molecules.", "An organic compound can lie far above the hull and still keep, since its bonds change only over high barriers.", "The groups are judged by their atoms' distances, and leave out bonds to metals.", "A label such as C1 counts that element's sites, in the structure's order.", "The formation energy is relative to graphite, H₂ molecules, N₂ molecules and Cl₂ molecules.", "Our list of phases has no other structure of this formula, so none was compared.", "In a crystal of molecules, the gap in r²SCAN+rVV10 was typically 35 to 45% narrower than by G₀W₀ in our tests."], "structure": {"cell": {"a": 17.845, "b": 20.435, "c": 3.731, "beta": 101.47}, "sites": [["C", "4g", 0, 0.1117, 0], ["C", "4g", 0, 0.2481, 0], ["C", "4g", 0, 0.3174, 0], ["C", "4i", 0.1771, 0, 0.5784], ["C", "4i", 0.2502, 0, 0.4851], ["C", "4i", 0.3936, 0, 0.2943], ["C", "8j", 0.0628, 0.145, 0.9236], ["C", "8j", 0.0626, 0.2127, 0.9242], ["C", "8j", 0.1412, 0.4407, 0.6564], ["C", "8j", 0.2123, 0.441, 0.561], ["H", "4g", 0, 0.0587, 0], ["H", "4i", 0.4488, 0, 0.2151], ["H", "8j", 0.1111, 0.1187, 0.8609], ["H", "8j", 0.1133, 0.3949, 0.6914], ["N", "4g", 0, 0.3741, 0], ["N", "4i", 0.1174, 0, 0.6559], ["Cl", "8j", 0.1399, 0.2553, 0.8301], ["Cl", "8j", 0.2443, 0.1318, 0.5113]], "relaxed_in": "r²SCAN+rVV10", "before_relaxation": {"source": "a measured one from the Crystallography Open Database", "space_group": "C2/m", "cell": {"a": 18.052, "b": 20.737, "c": 3.833, "beta": 101.14}, "sites": [["C", "4g", 0, 0.1128, 0], ["C", "4g", 0, 0.2467, 0], ["C", "4g", 0, 0.3161, 0], ["C", "4i", 0.1796, 0, 0.5879], ["C", "4i", 0.2526, 0, 0.49], ["C", "4i", 0.393, 0, 0.2954], ["C", "8j", 0.0621, 0.1454, 0.9258], ["C", "8j", 0.0617, 0.2119, 0.9258], ["C", "8j", 0.141, 0.4418, 0.6557], ["C", "8j", 0.2107, 0.4421, 0.5575], ["H", "4g", 0, 0.067, 0], ["H", "4i", 0.4408, 0, 0.2265], ["H", "8j", 0.1042, 0.1223, 0.8755], ["H", "8j", 0.1167, 0.4023, 0.6891], ["N", "4g", 0, 0.3714, 0], ["N", "4i", 0.1216, 0, 0.6686], ["Cl", "8j", 0.1387, 0.2539, 0.8342], ["Cl", "8j", 0.2462, 0.1301, 0.5116]]}}, "values": {"formation_energy_eV_per_atom": 0.037, "energy_above_hull_meV_per_atom": 321, "cohesive_energy_eV_per_atom": 5.22, "band_gap_eV": 3.35, "gap_is_direct": false, "least_direct_gap_eV": 3.49, "density_g_per_cm3": 1.71, "volume_Å3_per_atom": 12.82, "magnetic_order": "none", "covalent_groups_of_non_metals_per_formula_unit": {"C7H3Cl2N": 1}, "dimensions_of_bonding": 0, "is_polar": false, "nearest_neighbours_Å": {"C–H": 1.08, "C–N": 1.16, "C–C": 1.38, "C–Cl": 1.72}, "neighbours": {"C1, C6, C7 and C9": "1 H at 1.08 Å and 2 C at 1.38 to 1.39 Å (C–C–C 119 to 121°)", "C2 and C5": "3 C at 1.41 to 1.42 Å", "C3 and C4": "1 N at 1.16 Å and 1 C at 1.42 Å (N–C–C 180°)", "C8 and C10": "2 C at 1.38 to 1.41 Å (121° apart) and 1 Cl at 1.72 to 1.73 Å", "H1, H2, H3 and H4": "1 C at 1.08 Å", "N1 and N2": "1 C at 1.16 Å", "Cl1 and Cl2": "1 C at 1.72 to 1.73 Å"}, "lowest_mixture_of_other_formulas": [{"formula": "C", "share_of_atoms": 0.506}, {"formula": "NH4Cl", "space_group": "P-43m", "share_of_atoms": 0.346, "formation_energy_eV_per_atom": -0.706, "structure_is_from": "the Materials Project"}, {"formula": "C2Cl6", "space_group": "Pnma", "share_of_atoms": 0.128, "formation_energy_eV_per_atom": -0.301, "structure_is_from": "the Materials Project"}, {"formula": "N2", "space_group": "P4_2/mnm", "share_of_atoms": 0.019, "formation_energy_eV_per_atom": -0.047, "structure_is_from": "the Materials Project"}], "energy_above_that_mixture_meV_per_atom": 321}, "measured": ["Measured at 172 K: a = 18.052 Å, b = 20.737 Å, c = 3.833 Å and β = 101.14° (Britton et al., Acta Crystallographica B, 2000; COD 2102125). The relaxed volume is 5.3% smaller. In the measured cell, the relaxed fractional coordinates put every atom but H within 0.09 Å of its measured place, and every H within 0.18 Å. A measured place of H is often rough, above all where it was found with X-rays, which hardly see H and put it too near the atom that it is bonded to."], "notes_on_the_results": {"notes": ["Its volume ends 5% smaller than in the measured structure from which it began. The calculation leaves out thermal and zero-point expansion.", "The strongest bonds, judged by their lengths, form separate C₇H₃NCl₂ groups, and the shortest contact between those is H–H at 2.40 Å. Between atoms other than H it is C–N at 3.33 Å.", "No moments survive from a start with parallel spins.", "The band gap is indirect, from the zone-boundary point k = (0, 1, 0) to the zone-boundary point k = (1, 0, −0.5). The least direct gap lies at the zone-boundary point k = (0, 1, 0). Here k is in the reciprocal axes of the conventional cell."]}, "run_times": {"relaxation_and_ground_state": ["The learned potential PET-MAD, first guess at the structure, which DFT may not use (52 atoms): 32 s on 4 vCPUs (AMD EPYC).", "r²SCAN+rVV10 single point (52 atoms, 16 k-points, spin-polarised): 14 s on 16 vCPUs (AMD EPYC).", "r²SCAN+rVV10 relaxation, 3 runs (52 atoms): from 14 s (20 k-points, 2 steps) to 48 s (16 k-points, 11 steps) on 16 vCPUs (Intel Xeon), summing to 1.7 min.", "r²SCAN+rVV10 single point with band energies, 2 runs (52 atoms, 20 k-points): 14 s (bands at 10 k-points) and 15 s (bands at 48 k-points) on 16 vCPUs.", "Together these used 41 vCPU-minutes."]}}